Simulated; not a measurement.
{"formula": "Mg3Ga8", "space_group": "C2/m", "property": "Bader charges", "method": {"name": "r²SCAN, with Bader's analysis of the density", "program": "our DFT code", "known_error": "In our tests on over 100 crystals, our DFT code's and VASP's mean charges of an element differed by 0.01 e in the median, and by about 0.3 e at most, in perchlorates, where our DFT code's match a calculation with all the electrons."}, "notes": ["Sites are numbered by element in the order of the structure's list, and are given only where an element's atoms differ by 0.05 e or more.", "A Bader charge is not an oxidation state: in a salt it's usually smaller, and in an alloy it also counts how the atoms share the space.", "Our own script averages the atoms' charges, and gives any maximum of the density on a bond between two like atoms of a non-metal or metalloid to those atoms.", "Electrons between the atoms, as in an electride, count as an atom's unless the density has a maximum there."], "caution": "The crystal's structure or ground state is in some doubt; see the notes after the results.", "values": {"mean_charges_e": {"Mg": 1.55, "Ga": -0.58}, "charges_of_unlike_sites_e": {"Ga1": -0.37, "Ga2": -0.36, "Ga3": -1.06, "Ga4": -0.53}, "mean_basin_volumes_Å3": {"Mg": 6.9, "Ga": 22.6}}, "structure": {"cell": {"a": 9.686, "b": 3.988, "c": 10.466, "beta": 94.11}, "sites": [["Mg", "2a", 0, 0, 0], ["Mg", "4i", 0.147, 0, 0.6087], ["Ga", "4i", 0.1382, 0, 0.2585], ["Ga", "4i", 0.2849, 0, 0.9099], ["Ga", "4i", 0.428, 0, 0.5945], ["Ga", "4i", 0.4122, 0, 0.1827]], "relaxed_in": "r²SCAN", "starting_structure": "a calculated one from the Alexandria database"}, "ground_state": {"method": "r²SCAN", "program": "our DFT code", "energy_above_hull_meV_per_atom": 86, "magnetic_order": "none"}, "notes_on_the_results": {"notes": ["The remaining notes are on the crystal's structure and ground state.", "The crystal's relaxation moved far from the starting structure."]}, "run_times": {"this_property": ["Our DFT code, r²SCAN single point with Bader charges (11 atoms, 480 k-points): 17 s on 16 vCPUs (AMD EPYC)."]}}